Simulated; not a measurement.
{"material": "amorphous GaNdO₃ on 4H-SiC", "family": "amorphous insulators on GaN and silicon carbide", "design": {"channel": "4H-SiC", "host": "Nd", "guest": "Ga", "share": 0.5, "nitrogen": 0}, "what": "band alignment of amorphous GaNdO₃ on 4H-SiC(0001)", "method": "The line-up is the mean of 10 stacks in r²SCAN, and the insulator's edges are the median of 6 vibrating cells in dielectric-dependent PBE0. All were quenched with the learned potential PET-MAD. The channel's edges are HSE06's, with spin–orbit coupling. The code is our DFT code, but for the channel's lattice and spin–orbit shift and the permittivity, which are VASP's. The interfaces are abrupt, with no interlayer. A stack has a gap if r²SCAN gives it over 0.3 eV at its one k-point. The others are averaged in, and the barriers are unsound if they are the majority. The optical permittivity is from r²SCAN in VASP.", "check_against_measurements": {"summary": "Barriers for holes were compared with 18 photoemission values from three groups, mostly of simple oxides on GaN. A change of insulator within one group's values was 0.63 eV off, against 1.03 eV for predicting no change, but among the metal oxides alone it was hardly better than predicting no change. Barriers for electrons failed the same check (1.6 eV off, no better than no change), and oxynitrides, the interface's own dipole and the other properties are unchecked.", "properties": {"barrier for holes": {"bar": "missed, with an error in a change of 0.63 eV, where 0.5 was allowed and predicting no change gives 1.03", "least_change_taken_as_resolved": "0.65 eV"}}, "failed": {"barrier for electrons": "an error in a change of 1.63 eV, against a bar of 0.50 and 1.60 for predicting no change"}}, "known_limit": "Against 12 measured cases on GaN and SiC, ten of this method's conduction edges were within about 0.8 eV, as often high as low. MgO's was about 3 eV too low, and that of an oxide of Al and Ti 1.5 eV too high. So a change in the barrier for electrons between insulators was no better than predicting none. Where our DFT code holds a lanthanide's 4f shell in the core, it uses pslibrary's PAW files with an added f projector. That projector was set by agreement with VASP, so a repeat in VASP isn't wholly independent.", "caveats": ["The learned potential treated Nd as La. DFT has Nd with its 4f shell in the core, so the edges leave out any 4f levels.", "By our own rule, a cell is partly crystallised if its cations' strongest Bragg peak is over half a perfect crystal's. Glassy ones have 0.15 to 0.4 of it, and some lie between.", "The hybrid's gaps of these glasses can miss those of real films by about 2 eV either way. Silica's is 9.9 eV against a measured 8.9 (Afanas'ev and Stesmans, 2000), and MgO's barriers on GaN are 2.3 eV for holes and 0.1 for electrons, against a measured 1.2 and 2.8 (Supardan and colleagues, 2019)."], "percent_of_stacks_with_a_gap": 90.0, "channel_gap_ev": 3.137, "values": {"electron_barrier_ev": 0.055, "hole_barrier_ev": 1.971, "insulator_gap_ev": 5.163, "density_g_cm3": 6.0, "optical_permittivity": 3.758}, "standard_errors_of_sampling": {"electron_barrier_ev": 0.083, "hole_barrier_ev": 0.082, "insulator_gap_ev": 0.058, "density_g_cm3": 0.068, "optical_permittivity": 0.038}, "partly_crystallised_but_counted_with_the_rest": {"stacks": "0 of 10", "cells_of_the_glass": "0 of 6"}, "definitions": "The barrier for holes is the channel's valence edge less the insulator's, and that for electrons is the insulator's conduction edge less the channel's. By our own rule, the glass's valence edge passes over one filled level for every 20 anions, which in oxides usually puts it 0.2 to 0.7 eV under the highest, and with nitrogen can put it further. Its conduction edge passes over up to as many empty levels that are spread over fewer than ten atoms.", "run_times": ["r²SCAN and HSE06 on the channel's crystal in our DFT code (8 atoms): 8 s on 16 vCPUs (Intel Xeon).", "melt, quench and vibrations of the glass with PET-MAD, 6 runs (105 atoms): 993 to 2,172 s each on 4 vCPUs (AMD EPYC, Intel Xeon).", "r²SCAN relaxation of the glass in our DFT code, 6 runs (105 atoms): 308 to 794 s each on 16 vCPUs (AMD EPYC, Intel Xeon).", "levels of the glass in our DFT code, once with HSE06 and twice with dielectric-dependent PBE0, 6 runs (105 atoms): 303 to 572 s each on 16 vCPUs (AMD EPYC, Intel Xeon).", "melt and quench of the insulator on the channel with PET-MAD, 10 runs (280 atoms): 1,232 to 1,582 s each on 16 vCPUs (AMD EPYC).", "r²SCAN relaxation of the stack in our DFT code, 10 runs (376 atoms): 237 to 1,007 s each on 16 vCPUs (Intel Xeon)."]}